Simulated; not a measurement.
{"formula": "BeGeN2", "space_group": "Pna2_1", "property": "point defect", "of": {"defect": "Ge on N's site", "site": ["N", "4a", 0.0892, 0.6326, 0.3856]}, "method": {"name": "r²SCAN supercell at one k-point, searched from several starting structures in PBEsol, corrected for its size, and set against HSE06's band edges", "program": "VASP 6.6.1, with our DFT code for the band edges and the permittivity, and pydefect 0.10.1 for the correction", "known_error": "This sort of defect wasn't checked systematically, but donors' levels deeper than 0.1 eV were 0.4 eV from measured ones on average, and anion vacancies' 0.6 eV; formation energies were 0.5 eV off for Schottky and Frenkel pairs, nearly all in halides, and a like calculation of neutral oxygen vacancies was 0.8 eV off."}, "notes": ["The remaining notes are on the crystal's structure and ground state.", "The gap in r²SCAN is typically 20 to 30% too narrow, by our tests."], "caution": "Some of these results are doubtful; see the notes after them.", "values": {"host_band_gap_eV": 5.03, "stable_charges": [3, 2, 1, 0, -1], "further_charges_may_be_stable": true, "transition_levels": [{"charges": "+3/+2", "above_valence_band_eV": 0.78, "below_conduction_band_eV": 4.25}, {"charges": "+2/+1", "above_valence_band_eV": 1.12, "below_conduction_band_eV": 3.91}, {"charges": "+1/0", "above_valence_band_eV": 1.98, "below_conduction_band_eV": 3.05}, {"charges": "0/-1", "above_valence_band_eV": 3.08, "below_conduction_band_eV": 1.95}], "formation_energy_with_fermi_level_at_valence_band_top_eV": {"+3": 2.87, "+2": 3.65, "+1": 4.77, "0": 6.75, "-1": 9.83}, "formation_energy_with_fermi_level_in_mid_gap_eV": 6.75, "growth_for_these_energies": {"chemical_potentials_from_elements_at_0_K_eV": {"Ge": 0.0, "N": -0.77}, "in_equilibrium_with": ["elemental Ge", "solid Be₃N₂ from the Materials Project"]}, "unpaired_electrons": {"+3": 0, "+2": 1, "+1": 0, "0": 1, "-1": 0}, "capture_of_a_carrier": {"charge_before": -1, "captures": "hole", "zero_phonon_line_eV": 3.08, "relaxation_energy_eV": 0.62, "mean_phonon_energy_meV": 93, "huang_rhys_factor": 6.6, "classical_barrier_to_nonradiative_capture_eV": 2.46, "emission_peak_if_radiative_eV": 2.46, "emission_width_at_300_K_eV": 0.58}}, "structure": {"cell": {"a": 5.144, "b": 5.906, "c": 4.838}, "sites": [["Be", "4a", 0.0803, 0.1251, 0], ["Ge", "4a", 0.09, 0.6246, -0.0002], ["N", "4a", 0.0739, 0.1171, 0.366], ["N", "4a", 0.0892, 0.6326, 0.3856]], "relaxed_in": "r²SCAN", "starting_structure": "a calculated one from the Materials Project"}, "ground_state": {"method": "r²SCAN", "program": "our DFT code", "energy_above_hull_meV_per_atom": 0, "magnetic_order": "none"}, "notes_on_the_results": {"notes": ["Charges from +3 to −1 were calculated, in a supercell of 128 atoms whose images lie 11.3 Å apart. There, at one mean-value k-point, away from Γ, VASP relaxed 14 defect structures with PBEsol, and then, with r²SCAN, the best at each charge that the defect held. A relaxation stops, often at its first step in the second functional, once it is predicted to gain under 4 meV more in the first or 8 meV in the second, and that gain is counted. One that runs out of steps may have up to 50 meV left. The size correction (after Kumagai and Oba) uses a static permittivity of 8.6 to 9.8 by axis. Of two sites it is on the one that is lowest at a charge of −1, by 0.27 eV in PBEsol. Its other charges were started only there, and on another site its levels may differ.", "Aligned by the mean electrostatic potential, HSE06's valence-band top lies 0.60 eV below r²SCAN's, and its conduction-band bottom 0.24 eV above r²SCAN's, whose gap is 4.18 eV with the supercell's settings. Unless it is said below, a deep level stays put while those edges move, so its depth changes by that edge's shift.", "At a charge of −1, it has 2 Be at 2.00 Å and 2 Ge at 2.16 Å, where N had 2 Be at 1.78 Å and 2 Ge at 1.86 Å. At a charge of 0, with one unpaired electron and 45% of the atoms' spin on one Ge, it has 2 Be at 2.08 Å and 2 Ge at 2.20 Å, where N had 2 Be at 1.78 Å and 2 Ge at 1.86 Å. At a charge of +1, it has 2 Be at 2.13 to 2.21 Å and 2 Ge at 2.22 Å, where N had 2 Be at 1.78 Å and 2 Ge at 1.86 Å. At a charge of +2, with one unpaired electron and 40% of the atoms' spin on one Ge, it has 2 Be at 2.24 Å, 2 Ge at 2.24 to 2.29 Å and 1 N at 2.67 Å, where N had 2 Be at 1.78 Å and 2 Ge at 1.86 Å. At a charge of +3, it has 2 N at 2.05 to 2.34 Å, 1 Be at 2.14 Å and 2 Ge at 2.25 to 2.43 Å, where N had 2 Be at 1.78 Å and 2 Ge at 1.86 Å (of which 1 Be is now 2.54 Å away), and lies 0.6 Å off the site, and one Be atom has moved 0.9 Å away from the defect's site.", "By these energies the crystal can't form from N₂ at 1000 K and 1 bar (−1.03 eV for N), so the growth that needs the least of that gas is taken, whether or not it is the best.", "At a charge of −1 the defect can capture a hole from the valence-band top, which frees 3.08 eV. The atoms then move, by 1.1 amu^½ Å in mass-weighted distance, and give 0.62 eV to phonons, so the emission peaks at 2.46 eV. Of that relaxation, 0.17 eV is the correction for the cell's size, mostly for the ions' polarisation beyond it. The motion and its forces are only those within the cell. By the forces that set off that motion, the phonons' mean energy is 93 meV, and so the Huang–Rhys factor is 6.6. That makes the band 0.56 eV wide at half its height in the cold, and 0.58 eV at 300 K. The two states' parabolas cross 2.5 eV up, which is the classical barrier to capture without light. Any error in HSE06's gap passes into these energies. Stiff modes rule the phonons' mean energy, so the Huang–Rhys factor is a lower bound. In our tests in GaN, this method's emission peaks were 0.15 to 0.9 eV too low.", "A separate search, for the crystal's doping limits, found this defect lower, with a formation energy at the valence-band top of 1.37 eV at a charge of +5, 1.94 eV at +4 and 2.36 eV at +3, though perhaps on another site. So a stable charge or a level may be missing or wrong here.", "The size correction reaches 1.9 eV, so the energy at a charge of +3 is less sure. Only the nearest neighbours are listed, so longer bonds may be left out. HSE06 often makes so wide a gap too narrow, by a few tenths of an eV or, in the widest, by over 2 eV, so levels may lie further from one edge or both than is given, and one just inside the true gap may be missed. The edges' error also passes into the formation energies of charged states, and of those with a shallow or localised carrier."]}, "run_times": {"this_property": ["Our DFT code, r²SCAN single point (16 atoms, 72 k-points): 6 s on 4 vCPUs (AMD EPYC).", "Our DFT code, HSE06 single point (16 atoms, 36 k-points): 20 s on 16 vCPUs (AMD EPYC).", "Our DFT code, r²SCAN single point with band energies (16 atoms, 128 k-points, bands at 4 k-points): 9 s on 4 vCPUs (AMD EPYC).", "Our DFT code, r²SCAN DFPT Γ-point phonons, permittivity and Born charges with their ground state (16 atoms, 72 k-points, further k-points of its own for the field's response): 29 s on 16 vCPUs (AMD EPYC).", "pydefect, finite-size charge corrections, 16 runs: 2 to 4 s each on 4 vCPUs (AMD EPYC), summing to 45 s.", "Its runs, timed or not, include those on the perfect crystal, and any on an element, but not those behind its hull of competing phases."]}}